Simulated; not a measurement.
{"formula": "C17H17N3O", "space_group": "P2_1", "property": "relaxed structure and formation energy", "method": {"name": "r²SCAN+rVV10", "program": "dft", "known_error": "On molecular and organic crystals with hydrogen in our tests, none with a Hubbard U, it put 14 formation energies 0.1 eV per atom below their measured enthalpies, and made volumes 5% too small, on average. Its competing phases and elements may have used any of our builds. Put on one zero, their energies agreed within 0.13 meV per atom in nine of ten, but about one magnetic run in fifty ended in another state."}, "notes": ["A learned potential took the relaxation's first steps, and DFT finished it. No distortion of lower symmetry was looked for, except any that an order of spins or orbitals brings, so the crystal may be unstable against one.", "The hull is built from a list of measured and predicted phases of these elements, in the same method. Most of those were relaxed by a learned potential and then loosely by DFT, which in a few left the potential's cell as it was.", "The formation energy leaves out zero-point energy, which matters with so much hydrogen.", "The cohesive energy is relative to free atoms, and not to free molecules.", "An organic compound can lie far above the hull and still keep, since its bonds change only over high barriers.", "The groups are judged by their atoms' distances, and leave out bonds to metals.", "A label such as C1 counts that element's sites, in the structure's order.", "The formation energy is relative to graphite, H₂ molecules, O₂ molecules and N₂ molecules.", "Our list of phases has no other structure of this formula, so none was compared.", "In a crystal of molecules, the gap in r²SCAN+rVV10 was typically 35 to 45% narrower than by G₀W₀ in our tests."], "structure": {"cell": {"a": 8.699, "b": 8.017, "c": 9.721, "beta": 97.24}, "sites": [["C", "2a", -0.0026, 0, 0.4013], ["C", "2a", 0.0058, 0.8124, 0.2062], ["C", "2a", 0.0717, 0.9409, 0.2917], ["C", "2a", 0.1071, 0.6518, 0.012], ["C", "2a", 0.1367, 0.2415, 0.776], ["C", "2a", 0.1412, 0.4273, 0.5762], ["C", "2a", 0.1536, 0.8069, 0.7979], ["C", "2a", 0.2069, 0.6921, 0.9005], ["C", "2a", 0.2102, 0.3004, 0.6671], ["C", "2a", 0.2185, 0.4779, 0.4534], ["C", "2a", 0.2413, 0.8419, 0.6919], ["C", "2a", 0.309, 0.4854, 0.1251], ["C", "2a", 0.3476, 0.6099, 0.897], ["C", "2a", 0.3653, 0.2318, 0.6446], ["C", "2a", 0.3835, 0.7633, 0.6892], ["C", "2a", 0.4009, 0.4793, 1.0031], ["C", "2a", 0.4357, 0.6477, 0.7905], ["H", "2a", 0.0142, 0.1396, 0.0327], ["H", "2a", 0.0468, 0.1008, 0.4672], ["H", "2a", 0.0426, 0.8676, 0.8016], ["H", "2a", 0.1561, 0.58, 0.3971], ["H", "2a", 0.1888, 0.1441, 0.8438], ["H", "2a", 0.1985, 0.9292, 0.6114], ["H", "2a", 0.2215, 0.3727, 0.382], ["H", "2a", 0.3384, 0.5172, 0.4832], ["H", "2a", 0.3218, 0.3706, 0.1851], ["H", "2a", 0.3454, 0.5904, 0.1939], ["H", "2a", 0.3622, 0.1746, 0.5419], ["H", "2a", 0.3883, 0.3561, 0.954], ["H", "2a", 0.4034, 0.1372, 0.7219], ["H", "2a", 0.4529, 0.3306, 0.6512], ["H", "2a", 0.4532, 0.7918, 0.6071], ["H", "2a", 0.4538, 0.0861, 0.2122], ["H", "2a", 0.4752, 0.9928, 0.9613], ["O", "2a", 0.1459, 0.4996, 0.0793], ["N", "2a", 0.1097, 0.7871, 0.1142], ["N", "2a", 0.2095, 0.9859, 0.2473], ["N", "2a", 0.2318, 0.8927, 0.1423]], "relaxed_in": "r²SCAN+rVV10", "before_relaxation": {"source": "a measured one from the Crystallography Open Database", "space_group": "P2_1", "cell": {"a": 8.694, "b": 8.25, "c": 9.892, "beta": 96.82}, "sites": [["C", "2a", 0.0001, 0, 0.3971], ["C", "2a", 0.0073, 0.8139, 0.2069], ["C", "2a", 0.073, 0.9407, 0.2878], ["C", "2a", 0.1065, 0.655, 0.0149], ["C", "2a", 0.1345, 0.2438, 0.7713], ["C", "2a", 0.1372, 0.4296, 0.5771], ["C", "2a", 0.1507, 0.8069, 0.8036], ["C", "2a", 0.205, 0.6939, 0.9031], ["C", "2a", 0.2065, 0.3029, 0.6636], ["C", "2a", 0.2138, 0.4829, 0.4558], ["C", "2a", 0.2371, 0.8409, 0.6974], ["C", "2a", 0.3112, 0.4951, 0.1233], ["C", "2a", 0.3449, 0.6132, 0.8964], ["C", "2a", 0.3613, 0.2348, 0.6375], ["C", "2a", 0.3788, 0.7635, 0.6916], ["C", "2a", 0.399, 0.4849, 0.9999], ["C", "2a", 0.4318, 0.65, 0.7898], ["H", "2a", 0.0028, 0.1438, 0.0287], ["H", "2a", 0.0443, 0.0866, 0.4519], ["H", "2a", 0.0549, 0.8606, 0.8085], ["H", "2a", 0.1561, 0.574, 0.411], ["H", "2a", 0.1795, 0.1592, 0.8279], ["H", "2a", 0.1997, 0.9167, 0.6289], ["H", "2a", 0.2148, 0.3926, 0.3916], ["H", "2a", 0.3204, 0.5168, 0.4859], ["H", "2a", 0.3327, 0.3972, 0.1803], ["H", "2a", 0.347, 0.5909, 0.1786], ["H", "2a", 0.3532, 0.1901, 0.5451], ["H", "2a", 0.3833, 0.3764, 0.9578], ["H", "2a", 0.392, 0.1489, 0.7036], ["H", "2a", 0.4392, 0.3212, 0.6468], ["H", "2a", 0.4391, 0.7886, 0.6204], ["H", "2a", 0.4722, 0.0967, 0.2154], ["H", "2a", 0.4889, 0.9989, 0.971], ["O", "2a", 0.1472, 0.5078, 0.0821], ["N", "2a", 0.1094, 0.7881, 0.1142], ["N", "2a", 0.21, 0.9856, 0.2404], ["N", "2a", 0.2311, 0.8926, 0.1374]]}}, "values": {"formation_energy_eV_per_atom": -0.05, "energy_above_hull_meV_per_atom": 202, "cohesive_energy_eV_per_atom": 5.0, "band_gap_eV": 3.71, "gap_is_direct": true, "least_direct_gap_eV": 3.71, "density_g_per_cm3": 1.38, "volume_Å3_per_atom": 8.85, "magnetic_order": "none", "covalent_groups_of_non_metals_per_formula_unit": {"C17H17N3O": 1}, "dimensions_of_bonding": 0, "is_polar": true, "nearest_neighbours_Å": {"C–H": 1.08, "N–N": 1.3, "C–N": 1.36, "C–C": 1.38, "C–O": 1.41}, "neighbours": {"C1, C5, C7, C11, C15 and C17": "1 H at 1.08 to 1.09 Å and 2 C at 1.38 to 1.40 Å (C–C–C 117 to 121°)", "C2 and C3": "1 N at 1.36 to 1.37 Å and 2 C at 1.39 to 1.40 Å", "C4": "1 H at 1.09 Å, 1 O at 1.41 Å, 1 N at 1.47 Å and 1 C at 1.51 Å", "C6, C8, C9 and C13": "3 C at 1.38 to 1.51 Å", "C10 and C14": "3 H at 1.09 to 1.10 Å and 1 C at 1.50 Å", "C12": "2 H at 1.09 and 1.10 Å (109° apart), 1 O at 1.44 Å and 1 C at 1.51 Å (O–C–C 111°)", "C16": "2 H at 1.09 and 1.10 Å (105° apart) and 2 C at 1.50 and 1.51 Å (C–C–C 112°)", "H1, H2, H3, H4, H5, H6, H7, H8, H9, H10, H11, H12, H13, H14, H15, H16 and H17": "1 C at 1.08 to 1.10 Å", "O": "2 C at 1.41 and 1.44 Å (113° apart)", "N1": "1 N at 1.36 Å and 2 C at 1.36 and 1.47 Å", "N2": "1 N at 1.30 Å and 1 C at 1.37 Å (N–N–C 109°)", "N3": "2 N at 1.30 and 1.36 Å (109° apart)"}, "lowest_mixture_of_other_formulas": [{"formula": "C", "share_of_atoms": 0.408}, {"formula": "NH3", "space_group": "P2_13", "share_of_atoms": 0.21, "formation_energy_eV_per_atom": -0.365, "structure_is_from": "the Materials Project"}, {"formula": "CH4", "space_group": "I-43m", "share_of_atoms": 0.197, "formation_energy_eV_per_atom": -0.258, "structure_is_from": "the Materials Project"}, {"formula": "NH3·H2O", "space_group": "Pbca", "share_of_atoms": 0.184, "formation_energy_eV_per_atom": -0.675}], "energy_above_that_mixture_meV_per_atom": 202}, "measured": ["Measured at 100 K: a = 8.694 Å, b = 8.250 Å, c = 9.892 Å and β = 96.82° (Singh et al., ACS catalysis, 2016; COD 4513815). The relaxed volume is 4.5% smaller. In the measured cell, the relaxed fractional coordinates put every atom but H within 0.08 Å of its measured place, and every H within 0.23 Å. A measured place of H is often rough, above all where it was found with X-rays, which hardly see H and put it too near the atom that it is bonded to."], "notes_on_the_results": {"notes": ["The strongest bonds, judged by their lengths, form separate C₁₇H₁₇ON₃ groups, and the shortest contact between those is H–H at 2.20 Å. Between atoms other than H it is O–N at 3.21 Å.", "No moments survive from a start with parallel spins.", "The band gap is direct, at a point near k = (0.47, 0.46, 0.12). The conduction bands are as low at the zone-boundary point k = (0.5, 0.5, −0.5), to within 0.01 eV. Here k is in the reciprocal axes of the conventional cell."]}, "run_times": {"relaxation_and_ground_state": ["The learned potential PET-MAD, first guess at the structure, which DFT may not use (76 atoms): 64 s on 4 vCPUs (AMD EPYC).", "r²SCAN+rVV10 single point (76 atoms, 18 k-points, spin-polarised): 25 s on 16 vCPUs (AMD EPYC).", "r²SCAN+rVV10 relaxation, 2 runs (76 atoms): 26 s (60 k-points, 2 steps) and 48 s (18 k-points, 12 steps) on 16 vCPUs (AMD EPYC).", "r²SCAN+rVV10 single point with band energies, 3 runs (76 atoms, 18 k-points): from 22 s (bands at 15 k-points) to 44 s (bands at 47 k-points) on 16 vCPUs, summing to 97 s.", "Together these used 57 vCPU-minutes."]}}